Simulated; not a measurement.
{"formula": "Y2Pd3ZnGe4", "space_group": "P-4m2", "property": "Bader charges", "method": {"name": "r²SCAN, with Bader's analysis of the density", "program": "our DFT code", "known_error": "In our tests on over 100 crystals, our DFT code's and VASP's mean charges of an element differed by 0.01 e in the median, and by about 0.3 e at most, in perchlorates, where our DFT code's match a calculation with all the electrons."}, "notes": ["Sites are numbered by element in the order of the structure's list, and are given only where an element's atoms differ by 0.05 e or more.", "A Bader charge is not an oxidation state: in a salt it's usually smaller, and in an alloy it also counts how the atoms share the space.", "Our own script averages the atoms' charges, and gives any maximum of the density on a bond between two like atoms of a non-metal or metalloid to those atoms.", "Electrons between the atoms, as in an electride, count as an atom's unless the density has a maximum there."], "values": {"mean_charges_e": {"Y": 1.77, "Pd": -0.91, "Zn": 0.19, "Ge": -0.25}, "charges_of_unlike_sites_e": {"Pd1": -0.75, "Pd2": -0.99, "Ge1": 0.07, "Ge2": 0.07, "Ge3": -0.57}, "mean_basin_volumes_Å3": {"Y": 16.0, "Pd": 20.7, "Zn": 14.2, "Ge": 18.5}}, "structure": {"cell": {"a": 4.083, "c": 10.93}, "sites": [["Y", "2g", 0, 0.5, 0.2414], ["Pd", "1a", 0, 0, 0], ["Pd", "2g", 0, 0.5, 0.6379], ["Zn", "1b", 0.5, 0.5, 0], ["Ge", "1c", 0.5, 0.5, 0.5], ["Ge", "1d", 0, 0, 0.5], ["Ge", "2g", 0, 0.5, 0.8606]], "relaxed_in": "r²SCAN", "starting_structure": "a calculated one from the Alexandria database"}, "ground_state": {"method": "r²SCAN", "program": "our DFT code", "energy_above_hull_meV_per_atom": 23, "magnetic_order": "none"}, "run_times": {"this_property": ["Our DFT code, r²SCAN single point with Bader charges (10 atoms, 486 k-points): 47 s on 4 vCPUs (AMD EPYC)."]}}